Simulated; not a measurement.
{"formula": "Cr2N", "space_group": "P2/c", "property": "Bader charges", "method": {"name": "r²SCAN, with Bader's analysis of the density", "program": "our DFT code", "known_error": "In our tests on over 100 crystals, our DFT code's and VASP's mean charges of an element differed by 0.01 e in the median, and by about 0.3 e at most, in perchlorates, where our DFT code's match a calculation with all the electrons."}, "notes": ["A Bader charge is not an oxidation state: in a salt it's usually smaller, and in an alloy it also counts how the atoms share the space.", "Our own script averages the atoms' charges, and gives any maximum of the density on a bond between two like atoms of a non-metal or metalloid to those atoms.", "Electrons between the atoms, as in an electride, count as an atom's unless the density has a maximum there.", "The remaining notes are on the crystal's structure and ground state.", "A non-collinear magnetic order, of which none was calculated, may be lower.", "r²SCAN can give a metal moments that are too large, or that the real one lacks, and can choose the wrong order.", "r²SCAN puts the magnetic metals Cr, Fe and Co too low in energy beside many of their compounds, so this crystal's energy above the hull may be too high."], "caution": "The crystal's structure or ground state is in some doubt; see the notes after the results.", "values": {"mean_charges_e": {"Cr": 0.8, "N": -1.59}, "mean_basin_volumes_Å3": {"Cr": 11.3, "N": 9.6}}, "structure": {"cell": {"a": 4.591, "b": 2.857, "c": 4.899, "beta": 90.82}, "sites": [["Cr", "4g", 0.2554, 0.2347, 0.0804], ["N", "2e", 0, 0.7428, 0.25]], "relaxed_in": "r²SCAN", "starting_structure": "a calculated one from the Alexandria database"}, "ground_state": {"method": "r²SCAN", "program": "our DFT code", "energy_above_hull_meV_per_atom": 127, "magnetic_order": "antiferromagnetic"}, "notes_on_the_results": {"notes": ["The remaining notes are on the crystal's structure and ground state.", "The crystal's relaxation began in space group R-3m with 3 atoms in the primitive cell, and didn't keep that symmetry.", "The ground state's bands, in r²SCAN, touch or overlap only slightly, and that functional can close a real gap."]}, "run_times": {"this_property": ["Our DFT code, r²SCAN single point with Bader charges (12 atoms, 2,000 k-points, spin-polarised): 2.5 min on 16 vCPUs (AMD EPYC)."]}}